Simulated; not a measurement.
{"formula": "V4Mn3Rh", "space_group": "P4/mmm", "property": "optical response and colour of a metal", "method": {"name": "r²SCAN", "program": "dft", "known_error": "In our tests on 21 metals, its reflectance near 633 nm missed the measured one by 4 percentage points in the median, but by 19 to 28 in copper, TiN and AuAl₂, and in an earlier test by 38 in VN."}, "notes": ["The spectrum is that of independent particles, without local fields or spin–orbit coupling. The free electrons' damping isn't calculated, but taken as 0.1 eV. The transitions between bands are smeared by 0.1 eV, and their lifetimes, which would smooth peaks and dips, are left out.", "A reflectance is a flat surface's at normal incidence, and the colour is that of its mirror reflection in daylight. They and ε are means over polarisations. The film is free-standing and has that mean ε, and the sunlight is AM1.5G. The sphere is far smaller than the wavelength, and a value for a range is a mean over photon energy. The dip is the lowest clear local minimum from 390 to 750 nm, and its place is only rough.", "These are the figures of the magnetic order that is given, and can change much with that order. The plasma energy and colour can be far off if the moments are false.", "The lowest plasmon is taken as the first energy at which ε₁ rises through zero with an ε₂ under 2, or under 5 if that zero is sharp. The strongest peak of energy loss can lie far higher. Over 8 eV ε₁ often grazes zero, so the plasmon can be many eV wide, and another zero could have counted. Its energy hasn't been tested against measurement.", "The remaining notes are on the crystal's structure and ground state.", "r²SCAN can give a metal moments that are too large, or that the real one lacks, and can choose the wrong order.", "r²SCAN's large moments on V made several metals' volumes over 5% too large in our tests."], "structure": {"cell": {"a": 4.238, "c": 6.044}, "sites": [["V", "4i", 0, 0.5, 0.2465], ["Mn", "1a", 0, 0, 0], ["Mn", "1b", 0, 0, 0.5], ["Mn", "1c", 0.5, 0.5, 0], ["Rh", "1d", 0.5, 0.5, 0.5]], "relaxed_in": "r²SCAN", "starting_structure": "a calculated one from the Alexandria database"}, "values": {"unscreened_plasma_energy_of_free_electrons_eV": 4.27, "least_unscreened_plasma_energy_over_polarisations_eV": 4.14, "polarisation_of_plasmon_and_onset": "none, as they are those of the mean ε", "lowest_plasmon_eV": 12.1, "interband_onset_eV": null, "reflectance_percent": {"450 nm": 51, "550 nm": 52, "633 nm": 56, "650 nm": 57}, "permittivity_at_633_nm": {"ε1": -0.93, "ε2": 21}, "dip_in_reflectance": {"wavelength_nm": 430, "reflectance_percent": 50}, "interband_ε2": {"0.5 eV": 73, "0.75 eV": 58, "1 eV": 31, "1.25 eV": 24, "1.5 eV": 27, "2 eV": 20, "3 eV": 18, "5 eV": 10}, "plasmonic_quality_−ε1/ε2_at_633_nm": 0.04, "colour_CIELAB": {"L*": 77, "a*": 2, "b*": 2, "C*": 3}, "sunlight_absorbed_by_an_opaque_piece_percent": 41, "daylight_through_a_10_nm_film_percent": 22, "width_of_hyperbolic_range_eV": 0.0, "absorption_of_a_small_sphere_in_water_um2_per_um3": {"400 to 700 nm": 13, "700 to 1350 nm": 5.0}, "mean_interband_ε2_from_800_to_2500_nm": 40}, "ground_state": {"method": "r²SCAN", "program": "dft", "energy_above_hull_meV_per_atom": 57, "magnetic_order": "ferrimagnetic"}, "notes_on_the_results": {"notes": ["The free electrons' plasma energy is 4.27 eV (4.1 across c and 4.5 along c). The mean ε₁ first rises through zero at 1.30 eV, but with an ε₂ of 25 that is too damped to count as a plasmon. The lowest zero that is sharp, or has little loss, is the plasmon at 12.10 eV.", "The mean ε₂ of the transitions between bands is already over 1 at 0.3 eV, the lowest energy that is looked at, so no onset is given. A clear window, in which it stays under 1 just above the plasmon, is looked for only where the plasmon lies under 5 eV.", "At 633 nm, by axis, ε is 0.47 + 21i across c and −3.7 + 21i along c. Depending on the polarisation, it reflects 54% across c and 58% along c, a contrast of 4 points.", "The absorption of a small sphere of it in water has no strong, clear peak between 0.5 and 5 eV, but rises to 47 μm² per μm³ by 5 eV. The sphere's plasmon needs ε₁ near −3.5 and a small ε₂.", "From 3.47 eV to 4.03 eV, ε₁ is negative for one polarisation and positive for another, and that is the widest of several such stretches. But to count as hyperbolic it has to be larger in size than ε₂ in both, and no such range is 0.05 eV wide. Within that stretch it comes nearest at 3.60 eV, where ε is −0.68 + 17i across c and 0.84 + 17i along c."]}, "run_times": {"this_property": ["r²SCAN single point with independent-particle optics (8 atoms, 810 k-points, 405-point k-mesh for the optics, 134 bands, k·p interpolation between the k-points, spin-polarised): 3.3 min on 4 vCPUs (AMD EPYC)."]}}